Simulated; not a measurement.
{"material": "amorphous SiO₂/largely crystalline HfO₂ with an oxide layer of 50% P and 50% Y", "family": "dipole layers between amorphous silica and largely crystalline hafnia", "design": {"dopant": "P", "codopant": "Y", "share": 50}, "added_cations_1e14_per_cm2": {"P": 3.63, "Y": 3.63}, "method": "Learned potentials made this structure. NEP89 quenched the two films, and PET-MAD relaxed them, and then, with every mass set to 25 u, melted the middle of the stack at 5000 K, held it at 3200 K for 4.5 ps, cooled it to 1400 K in 9 ps and then to 100 K, and relaxed it. r²SCAN at 500 eV (PAW, Γ point, dipole correction) then relaxed it for up to 12 steps, towards 0.12 eV/Å. Atoms tagged 0 stayed where the potentials put them, and those tagged 2 moved as one body. A threshold shift is the vacuum step of a blank, which is the same stack with a layer of HfO₂, less this stack's. In trials with P alone, no chain of bonds joined the silica to the hafnia in 3 of 16 cells. The shift of such a cell is that of two separate faces with the oxide between them, and not of a bonded gate stack.", "check_against_measurements": "This method missed its check: for six elements, differences between mean shifts were 0.32 V off, where 0.25 was allowed and predicting no change gives 0.44. That supports a large change's direction, and not its size. The other quantities are unchecked. No measured shift was compared for P. Measured with Y alone, in other stacks: −0.14 V for 0.1 nm of its oxide, and −0.22 V for 0.7 nm (Zheng et al., IEEE Transactions on Electron Devices, 2022).", "limits": "There is no silicon channel, gate metal or fixed charge, and the layer was put at the interface by hand. The potentials have no explicit long-range electrostatics. PET-MAD's energies favour large dipoles more than r²SCAN's do, so it probably exaggerates differences between layers. The slab's free faces can set its gap.", "note": "This is one small glass. Its step scatters by about 0.8 V from glass to glass, so only the mean of many is a prediction. A state's shares are as the DFT code divides it among the atoms, and another division would give other shares.", "caution": "Some of these results are doubtful; see the notes after them.", "zero_of_the_shifts": "The blank only adds HfO₂ to HfO₂, which should shift nothing, yet its vacuum step lies 0.26 ± 0.05 V from that of the stack with no layer, for an unknown cause. So the zero of these shifts is unsure by about that much, and those from the blank were mostly more negative than the measured ones.", "threshold_shift_of_all_cells_V": {"mean": -0.352, "standard_error": 0.103, "cells": 126, "mean_from_the_stack_with_no_layer": -0.091}, "r2SCAN": {"vacuum_step_hafnia_less_silica_eV": -1.909, "slab_gap_eV": 3.239, "highest_filled_state_shares": {"Si": 0.0, "O": 0.94, "Hf": 0.0, "P": 0.0, "Y": 0.06}, "lowest_empty_state_shares": {"Si": 0.0, "O": 0.39, "Hf": 0.61, "P": 0.0, "Y": 0.0}, "threshold_shift_V": 0.381, "largest_force_left_eV_per_angstrom": 0.11, "dopants": {"P": {"effective_coordination_number": 3.9, "oxygen_bond_angstrom": 1.537, "share_of_its_oxygens_on_Si": 0.38, "share_of_its_oxygens_on_Hf": 0.19}, "Y": {"effective_coordination_number": 4.95, "oxygen_bond_angstrom": 2.23, "share_of_its_oxygens_on_Si": 0.39, "share_of_its_oxygens_on_Hf": 0.28}}, "Si_O_Si_bridges": 42, "oxygens_on_one_Si": 12, "O_O_bonds": 0}, "structure_from_the_learned_potentials": {"cell_angstrom": [10.5, 10.5, 30.0], "elements": "Si O O O O O O O O O Si O Si O O Si Si Si O O O O Si O O O O O Si O O Si O O O Si Si O O O O O O O O Si O Si O O Si Si Si O Si Si Si Si O O Si O O Si O O O Si O O Si O O O Hf Hf Hf O O Hf Hf O O O O Hf O O O Hf O O Hf O O O Hf O O Hf Hf Hf O Hf O O O O Hf O Hf O O O Hf Hf O O O O Hf O Hf O Hf O O O O Hf O O O O O O O Hf O O O O Hf Hf O P O Y O O O P O O O O O P Y O P O Y O Y O O O", "tags": "101111111000101100001001001001001111110001001000101111111000110011000111211211111111222211121212121221211221222221112122212122121222112111211222111111111111111111111111", "positions_angstrom": [[4.504, 4.896, 12.465], [1.604, 3.578, 8.708], [8.932, 1.584, 9.885], [1.587, 10.257, 12.833], [5.106, 6.026, 13.406], [8.102, 9.62, 9.834], [7.236, 0.706, 11.693], [5.034, 5.319, 10.984], [5.581, 9.332, 10.586], [5.848, 6.997, 9.071], [1.526, 3.075, 7.175], [8.261, 9.441, 5.444], [8.7, 1.454, 11.501], [1.726, 1.472, 7.11], [9.71, 7.016, 11.956], [8.821, 7.884, 12.993], [8.939, 3.014, 6.09], [4.393, 4.19, 7.117], [9.164, 0.213, 7.567], [5.529, 4.785, 6.059], [3.214, 10.374, 10.68], [5.599, 0.946, 6.273], [9.341, 0.075, 5.95], [9.83, 8.978, 13.711], [7.541, 5.536, 7.628], [2.897, 3.779, 6.512], [3.649, 8.698, 12.694], [0.413, 10.182, 5.688], [8.28, 0.438, 8.888], [1.522, 7.616, 15.166], [4.138, 5.215, 8.35], [7.196, 8.347, 6.076], [0.218, 5.392, 10.058], [7.574, 8.597, 12.222], [0.52, 8.006, 9.902], [0.097, 10.437, 13.388], [1.712, 8.024, 8.791], [4.831, 3.324, 12.716], [1.435, 9.415, 7.928], [3.192, 10.084, 6.039], [8.231, 4.339, 5.387], [9.806, 0.464, 12.078], [5.116, 2.912, 7.813], [6.744, 0.899, 8.602], [8.522, 6.801, 9.7], [7.1, 5.345, 6.069], [7.702, 2.66, 7.114], [7.386, 6.855, 8.572], [3.334, 8.09, 9.384], [7.171, 6.848, 5.388], [1.616, 5.211, 9.239], [4.432, 6.082, 9.666], [3.098, 10.131, 12.318], [8.891, 2.896, 12.29], [4.207, 9.506, 9.744], [9.988, 6.812, 10.387], [7.077, 9.673, 11.113], [1.708, 10.411, 6.671], [7.702, 8.119, 7.606], [9.097, 1.572, 5.298], [4.338, 2.184, 13.76], [10.175, 5.595, 16.852], [4.488, 10.1, 8.268], [6.295, 1.896, 7.411], [1.612, 6.508, 8.124], [10.489, 0.779, 14.706], [5.653, 8.899, 6.094], [4.717, 10.113, 6.659], [10.487, 3.394, 6.601], [3.949, 0.844, 13.023], [10.352, 4.199, 16.005], [2.814, 5.732, 10.226], [4.734, 6.021, 24.701], [1.457, 6.021, 20.878], [5.568, 6.066, 19.1], [6.173, 9.524, 23.175], [10.276, 2.547, 19.114], [3.548, 2.281, 20.299], [1.227, 7.844, 18.921], [7.738, 0.801, 20.497], [2.387, 7.911, 20.502], [3.045, 2.871, 14.538], [6.434, 2.609, 21.039], [6.514, 5.981, 20.984], [2.292, 6.023, 24.65], [0.922, 2.523, 23.169], [9.985, 9.523, 24.701], [5.058, 0.774, 22.883], [4.127, 4.64, 19.582], [5.24, 2.732, 19.303], [8.936, 9.596, 20.549], [10.307, 7.773, 22.887], [5.288, 9.359, 19.427], [5.059, 7.772, 22.888], [3.562, 5.23, 15.508], [10.308, 4.274, 22.885], [10.295, 9.513, 18.942], [2.292, 2.523, 24.643], [6.64, 7.843, 19.234], [8.838, 4.271, 24.278], [6.176, 2.523, 23.18], [7.9, 4.28, 20.598], [9.985, 6.022, 24.701], [8.033, 7.757, 20.617], [4.14, 7.398, 19.7], [5.058, 4.272, 22.887], [2.334, 0.77, 22.688], [9.212, 4.309, 19.029], [0.923, 6.024, 23.175], [2.292, 9.526, 24.648], [3.586, 4.27, 24.276], [7.543, 2.525, 24.657], [7.586, 4.268, 22.694], [6.042, 0.774, 19.29], [2.435, 4.138, 20.512], [10.412, 5.958, 19.123], [7.586, 0.778, 22.694], [1.058, 0.788, 18.994], [7.585, 7.772, 22.693], [4.733, 9.522, 24.699], [3.586, 0.771, 24.273], [8.947, 2.471, 20.724], [6.172, 6.021, 23.177], [6.588, 4.262, 19.006], [3.587, 7.771, 24.277], [7.543, 9.526, 24.648], [6.46, 9.521, 21.11], [2.336, 4.274, 22.689], [1.11, 9.505, 21.038], [8.837, 7.772, 24.277], [9.986, 2.521, 24.698], [10.307, 0.772, 22.883], [10.088, 9.583, 17.023], [1.23, 4.194, 18.971], [4.734, 2.52, 24.702], [1.091, 2.547, 21.009], [3.524, 9.78, 20.253], [2.222, 0.77, 20.591], [7.543, 6.024, 24.65], [9.0, 0.907, 18.736], [9.146, 6.007, 20.825], [2.335, 7.772, 22.693], [0.923, 9.523, 23.173], [8.838, 0.772, 24.278], [8.032, 1.994, 14.437], [5.908, 2.545, 16.299], [9.266, 7.631, 18.896], [3.422, 7.407, 14.354], [5.123, 9.102, 17.421], [1.247, 4.364, 15.119], [5.345, 1.861, 14.99], [2.695, 4.38, 14.639], [9.381, 4.069, 14.664], [10.193, 2.861, 16.932], [5.99, 6.684, 17.128], [6.308, 3.971, 16.012], [4.757, 2.549, 17.352], [8.343, 3.279, 13.74], [10.097, 7.749, 15.81], [7.481, 8.702, 16.506], [6.065, 8.211, 16.579], [8.421, 6.999, 14.277], [9.009, 0.934, 16.259], [2.851, 4.946, 13.138], [6.61, 5.828, 14.903], [5.431, 7.987, 15.197], [7.008, 1.69, 16.863], [7.285, 4.304, 13.461]]}, "structure_after_r2SCAN": {"cell_angstrom": [10.5, 10.5, 30.0], "elements": "Si O O O O O O O O O Si O Si O O Si Si Si O O O O Si O O O O O Si O O Si O O O Si Si O O O O O O O O Si O Si O O Si Si Si O Si Si Si Si O O Si O O Si O O O Si O O Si O O O Hf Hf Hf O O Hf Hf O O O O Hf O O O Hf O O Hf O O O Hf O O Hf Hf Hf O Hf O O O O Hf O Hf O O O Hf Hf O O O O Hf O Hf O Hf O O O O Hf O O O O O O O Hf O O O O Hf Hf O P O Y O O O P O O O O O P Y O P O Y O Y O O O", "tags": "101111111000101100001001001001001111110001001000101111111000110011000111211211111111222211121212121221211221222221112122212122121222112111211222111111111111111111111111", "positions_angstrom": [[4.563, 4.868, 12.396], [1.604, 3.578, 8.708], [8.954, 1.609, 9.826], [1.689, 10.269, 12.847], [5.138, 5.963, 13.402], [8.138, 9.621, 9.831], [7.342, 0.715, 11.695], [5.059, 5.358, 10.94], [5.63, 9.353, 10.59], [5.848, 6.997, 9.071], [1.526, 3.075, 7.175], [8.261, 9.441, 5.444], [8.805, 1.452, 11.438], [1.726, 1.472, 7.11], [9.79, 7.069, 11.922], [8.928, 7.955, 12.954], [8.939, 3.014, 6.09], [4.393, 4.19, 7.117], [9.164, 0.213, 7.567], [5.529, 4.785, 6.059], [3.233, 10.332, 10.644], [5.599, 0.946, 6.273], [9.341, 0.075, 5.95], [9.91, 9.07, 13.667], [7.541, 5.536, 7.628], [2.897, 3.779, 6.512], [3.711, 8.657, 12.632], [0.413, 10.182, 5.688], [8.28, 0.438, 8.888], [1.678, 7.716, 15.098], [4.138, 5.215, 8.35], [7.196, 8.347, 6.076], [0.214, 5.396, 10.022], [7.63, 8.61, 12.225], [0.55, 8.004, 9.869], [0.181, 10.51, 13.293], [1.739, 8.014, 8.764], [4.913, 3.291, 12.616], [1.435, 9.415, 7.928], [3.192, 10.084, 6.039], [8.231, 4.339, 5.387], [9.945, 0.446, 11.919], [5.116, 2.912, 7.813], [6.744, 0.899, 8.602], [8.532, 6.815, 9.695], [7.1, 5.345, 6.069], [7.702, 2.66, 7.114], [7.386, 6.855, 8.572], [3.39, 8.044, 9.361], [7.171, 6.848, 5.388], [1.624, 5.211, 9.226], [4.415, 6.121, 9.64], [3.169, 10.099, 12.279], [9.064, 2.881, 12.231], [4.256, 9.477, 9.733], [10.01, 6.823, 10.35], [7.129, 9.686, 11.118], [1.708, 10.411, 6.671], [7.702, 8.119, 7.606], [9.097, 1.572, 5.298], [4.417, 2.163, 13.663], [10.422, 5.624, 16.643], [4.488, 10.1, 8.268], [6.295, 1.896, 7.411], [1.633, 6.502, 8.098], [10.505, 0.963, 14.526], [5.653, 8.899, 6.094], [4.717, 10.113, 6.659], [10.487, 3.394, 6.601], [4.058, 0.803, 12.946], [10.439, 4.222, 15.8], [2.808, 5.734, 10.217], [5.16, 6.136, 24.442], [1.856, 6.127, 20.612], [5.958, 6.18, 18.849], [6.599, 9.639, 22.915], [10.625, 2.626, 18.83], [3.94, 2.395, 20.064], [1.611, 7.972, 18.672], [8.12, 0.892, 20.241], [2.776, 8.03, 20.24], [3.142, 2.864, 14.453], [6.832, 2.728, 20.786], [6.913, 6.102, 20.717], [2.718, 6.138, 24.391], [1.348, 2.638, 22.91], [10.41, 9.638, 24.442], [5.484, 0.889, 22.624], [4.529, 4.755, 19.347], [5.62, 2.839, 19.054], [9.339, 9.686, 20.295], [10.733, 7.888, 22.627], [5.661, 9.463, 19.18], [5.485, 7.887, 22.628], [3.392, 5.255, 15.414], [10.734, 4.389, 22.626], [10.684, 9.62, 18.686], [2.718, 2.638, 24.383], [7.034, 7.963, 18.964], [9.264, 4.387, 24.019], [6.601, 2.638, 22.92], [8.282, 4.375, 20.34], [10.41, 6.138, 24.442], [8.427, 7.862, 20.346], [4.542, 7.508, 19.472], [5.484, 4.387, 22.628], [2.76, 0.886, 22.428], [9.597, 4.409, 18.814], [1.349, 6.139, 22.916], [2.718, 9.642, 24.388], [4.012, 4.386, 24.016], [7.969, 2.641, 24.398], [8.012, 4.384, 22.435], [6.401, 0.867, 19.077], [2.817, 4.24, 20.236], [10.796, 6.041, 18.88], [8.012, 0.893, 22.435], [1.407, 0.892, 18.75], [8.011, 7.888, 22.434], [5.159, 9.637, 24.439], [4.012, 0.886, 24.013], [9.334, 2.558, 20.466], [6.598, 6.137, 22.918], [6.972, 4.378, 18.737], [4.013, 7.886, 24.017], [7.969, 9.641, 24.388], [6.862, 9.611, 20.854], [2.762, 4.39, 22.429], [1.514, 9.624, 20.798], [9.263, 7.887, 24.018], [10.412, 2.636, 24.439], [10.733, 0.887, 22.624], [10.37, 9.706, 16.802], [1.605, 4.275, 18.702], [5.159, 2.635, 24.442], [1.486, 2.655, 20.761], [3.889, 9.892, 19.965], [2.602, 0.892, 20.331], [7.969, 6.139, 24.39], [9.302, 0.99, 18.489], [9.546, 6.125, 20.573], [2.761, 7.888, 22.433], [1.349, 9.638, 22.914], [9.264, 0.887, 24.018], [8.009, 2.031, 14.296], [5.95, 2.621, 16.133], [9.646, 7.708, 18.589], [3.571, 7.438, 14.346], [5.402, 9.188, 17.185], [1.192, 4.255, 14.726], [5.429, 1.812, 14.892], [2.694, 4.355, 14.461], [9.263, 4.154, 14.632], [10.363, 2.894, 16.734], [6.424, 6.85, 16.86], [6.196, 4.06, 15.761], [4.826, 2.581, 17.21], [8.376, 3.298, 13.6], [10.262, 7.806, 15.731], [7.728, 9.046, 16.217], [6.374, 8.377, 16.295], [8.595, 7.047, 14.241], [9.028, 0.894, 16.086], [2.919, 4.879, 12.975], [6.814, 5.839, 14.692], [5.712, 8.086, 14.948], [7.14, 1.941, 16.764], [7.352, 4.315, 13.193]]}, "notes_on_the_results": {"known_limit": "The melt's height was fixed by an assumed volume for each oxide, mostly near its crystal's, so the added thickness largely repeats that input, and says little about which volumes suit a glass. Also, the blank's own HfO₂ opens about two Si–O–Si bridges a cell, and leaves about four more oxygens on one Si, so a gain in bridges against the blank needn't mean that a layer makes any. "}, "run_times": ["melt and quench of 2 cells with the learned potential PET-MAD, 64 runs (168 atoms): 2,067 to 4,628 s each on 4 vCPUs (AMD EPYC, Intel Xeon).", "r²SCAN relaxation, 128 runs (168 atoms): 126 to 1,154 s each on 16 vCPUs (AMD EPYC, Intel Xeon).", "HSE06 single point, 4 runs (168 atoms): 426 to 1,003 s each on 16 vCPUs (AMD EPYC, Intel Xeon)."]}